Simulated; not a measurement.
{"formula": "BaCuAl2", "space_group": "Cmcm", "property": "plasma frequency and Fermi velocity", "method": {"name": "r²SCAN", "program": "The DFT code and BoltzTraP2 26.3.1", "known_error": "In our tests on 28 metals, its plasma frequencies missed the measured ones by 13% in the median and were mostly too high, most of all in the magnets Fe and FeSn, at 1.7 and 2.6 times the measured."}, "notes": ["BoltzTraP2 interpolated the bands from 484 irreducible k-points. The sums over the Fermi surface are at 300 K, without spin–orbit coupling. The plasma frequency is Drude's, unscreened. All electrons are taken to have one mean free path λ, which isn't calculated. Correlations that make electrons heavier are left out."], "values": {"plasma_frequency_eV": 4.09, "rms_fermi_velocity_1e5_m_per_s": 5.71, "resistivity_times_mean_free_path_1e-16_ohm_m2": 17.8, "lowest_plasma_frequency_eV": 3.29, "highest_plasma_frequency_eV": 4.53, "resistivity_times_mean_free_path_along_best_axis_1e-16_ohm_m2": 14.9, "resistivity_times_mean_free_path_along_worst_axis_1e-16_ohm_m2": 24.8}, "structure": {"cell": {"a": 4.172, "b": 12.51, "c": 7.293}, "sites": [["Ba", "4c", 0, 0.0388, 0.25], ["Cu", "4c", 0, 0.765, 0.25], ["Al", "8f", 0, 0.3101, 0.0666]], "relaxed_in": "r²SCAN", "starting_structure": "a calculated one from the Alexandria database"}, "ground_state": {"method": "r²SCAN", "program": "dft", "energy_above_hull_meV_per_atom": 0, "magnetic_order": "none"}, "notes_on_the_results": {"notes": ["The plasma frequency is 4.53 eV along c, 4.32 along a and 3.29 along b, with a root mean square of 4.09. On their own k-mesh, these sums have 0.47 states per eV and atom at the Fermi level.", "The resistivity times λ is 14.9 × 10⁻¹⁶ Ω m² along c, 16.4 along a and 24.8 along b, with a harmonic mean of 17.8."]}, "run_times": {"this_property": ["r²SCAN single point with band energies (8 atoms, 240 k-points, bands at 83 k-points): 19 s on 4 vCPUs (AMD EPYC).", "r²SCAN single point with band energies, 4 runs (8 atoms, 240 k-points): from 10 s to 17 s (both of those: bands at 320 k-points) on 16 vCPUs (AMD EPYC), summing to 51 s.", "BoltzTraP2, band interpolation and Boltzmann transport, 3 runs (8 atoms, 5 bands): from 5 s (83 irreducible k-points) to 5 s (484 irreducible k-points) on 4 vCPUs (AMD EPYC), summing to 15 s.", "Together these used 16 vCPU-minutes."]}}